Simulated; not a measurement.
{"formula": "Ba4YMn3O12", "space_group": "R-3m", "property": "surface energy and work function", "of": {"face": "(1 0 -1 1)", "termination": "half a plane of Y, with Ba at 0.66 Å beneath it as cut"}, "method": {"name": "r²SCAN on a slab", "program": "dft", "known_error": "In our r²SCAN tests on four faces of Fe and Ni, work functions were 0.25 to 1.0 eV too low, and Fe's mean surface energy matched measurement; other magnets' are untested."}, "notes": ["The slab was started in the crystal's magnetic order, and no other was tried at the face.", "The surface stress is rough: in our test on one face of a metal, it went from 0.8 to 1.9 N/m with the mesh and the thickness.", "The moments are sizes, for each element's outermost atoms, however deep those lie. Each is within a sphere whose radius is about 0.4 of its atom's shortest bond, so a change in that bond at the face changes the value by that alone.", "The cut leaves half of one plane on each side, and a face that ends in a whole plane can have very different values.", "The cut breaks 25.2 Ba–O (2.82 to 3.03 Å) and 5.4 Y–O (2.20 to 2.21 Å) bonds per nm², for the two new faces together.", "The slab's atoms weren't shaken in DFT, so any distortion that orders the orbitals at the face may have been missed. In our tests with a U on six faces whose ions have a choice of orbitals, shaking lowered two surface energies, by 12 and 23%.", "The slab is bare and stoichiometric. A learned potential (PET-OMat) chose its cut and starting positions, from which r²SCAN relaxed it. A reconstruction may have been missed, and no other thickness was tried.", "The remaining notes are on the crystal's structure and ground state.", "Without a U, r²SCAN can turn an insulating oxide or halide with moments into a metal.", "r²SCAN can give a metal moments that are too large, or that the real one lacks, and can choose the wrong order."], "caution": "Some of these results are doubtful; see the notes after them.", "structure": {"cell": {"a": 5.798, "c": 28.384}, "sites": [["Ba", "6c", 0, 0, 0.1311], ["Ba", "6c", 0, 0, 0.2825], ["Y", "3a", 0, 0, 0], ["Mn", "3b", 0, 0, 0.5], ["Mn", "6c", 0, 0, 0.4112], ["O", "18h", 0.1461, 0.8539, 0.4579], ["O", "18h", 0.154, 0.846, 0.6218]], "relaxed_in": "r²SCAN", "starting_structure": "a guess, made by putting other elements into another crystal's structure, and relaxing or resizing it with learned potentials", "slab": {"atoms": 120, "thickness_A": 14.9, "surface_cell": {"a": 10.01, "b": 11.59, "gamma": 106.4}}}, "values": {"surface_energy_J_per_m2": 1.09, "work_function_eV": null, "tensile_surface_stress_averaged_over_directions_N_per_m": 1.0, "outer_atoms_move_out_from_slab_middle_A": {"Y": -0.15}, "moment_within_spheres_of_topmost_atoms_μB": {"Mn": 1.63}, "their_moment_within_spheres_in_the_crystal_μB": {"Mn": 2.14}}, "ground_state": {"method": "r²SCAN", "program": "dft", "energy_above_hull_meV_per_atom": 21, "magnetic_order": "antiferromagnetic", "kind_of_order_is_decided_in_this_method": false}, "notes_on_the_results": {"notes": ["The crystal has next to no gap, but the slab has one of 0.33 eV, and its Fermi level is taken at the middle of that. So its levels are unreliable, and aren't given as values.", "In r²SCAN+U (U = 1.7 eV on Mn) the crystal is a metal. Here it's relaxed and cut without the U, which our slabs keep only for closed shells, or for magnets with a clear gap. The slab's d or f electrons may still have settled in other orbitals than the crystal's, which isn't checked directly.", "Another cut of this face gives 1.12 J/m², as the mean of its two sides.", "The remaining notes are on the crystal's structure and ground state.", "The magnetic order is undecided, since the lowest states are too close to rank with confidence.", "In its magnetic order, a distortion strains the crystal by up to 0.5% and shifts atoms by up to 0.05 Å, which is averaged out in the structure that is given.", "The ground state's Fermi level lies about 0.1 eV below a gap of about 2.2 eV, with 2 holes between them for every 40 atoms. A functional without exact exchange, or a high symmetry, can spread out a carrier that the real crystal traps."]}, "run_times": {"this_property": ["The learned potential PET-OMat, first guess at the structure, which DFT may not use (40 atoms): 14 s on 4 vCPUs (Intel Xeon).", "The learned potential PET-OMat, screening and relaxations of candidate slabs, 6 runs: from 12 s (at most 96 atoms) to 7.8 min (at most 166 atoms, 7 faces) on 16 vCPUs, summing to 20 min.", "r²SCAN relaxation in a fixed cell, 3 runs (spin-polarised, cell with vacuum): from 14 min (80 atoms, 28 k-points, 8 steps) to 27 min (120 atoms, 16 k-points, 11 steps) on 16 vCPUs (Intel Xeon), summing to 56 min.", "r²SCAN relaxation in a fixed cell (120 atoms, 16 k-points, spin-polarised, cell with vacuum, 10 steps): 19 min on 32 vCPUs (Intel Xeon).", "r²SCAN single point, 7 runs (spin-polarised): from 2.2 min (40 atoms, 420 k-points) to 27 min (120 atoms, 30 k-points, cell with vacuum) on 16 vCPUs, summing to 80 min.", "r²SCAN single point with band energies, 2 runs (120 atoms, 30 k-points, bands at 14 k-points, spin-polarised, cell with vacuum): 14 to 32 min each on 16 vCPUs (Intel Xeon).", "Together these used 64 vCPU-hours.", "These runs were for 4 cuts of its faces together."]}}